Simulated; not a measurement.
{"formula": "Li2CaCeF8", "space_group": "I-4", "property": "spin–orbit splittings at the band edges", "method": {"name": "r²SCAN with spin–orbit coupling", "program": "dft", "known_error": "In our tests on 11 semiconductors with no atom heavier than tellurium, r²SCAN's split-off energies were typically 5% under the measured ones (in Carrier and Wei, arXiv:cond-mat/0403409), while its gaps are usually too narrow, and its spin splittings have had only one test against measurement (Sakano et al., arXiv:1205.3005)."}, "notes": ["The bands, and so the gap, were made self-consistent with spin–orbit coupling, with no atom moved.", "Coordinates of k are in the reciprocal axes of the conventional cell.", "The remaining notes are on the crystal's structure and ground state.", "The gap of a halide in r²SCAN is typically 25 to 35% too narrow, by our tests."], "values": {"r²SCAN_gap_without_the_coupling_eV": 3.06, "r²SCAN_gap_with_the_coupling_eV": 2.9, "valence_top_at": "near k = (0.57, 0.11, 0.04)", "conduction_bottom_at": "near k = (0.11, 0.39, 0)", "valence_spin_splitting_meV": 41, "conduction_spin_splitting_meV": 8}, "structure": {"cell": {"a": 5.196, "c": 10.917}, "sites": [["Li", "2a", 0, 0, 0], ["Li", "2c", 0, 0.5, 0.25], ["Ca", "2b", 0, 0, 0.5], ["Ce", "2d", 0, 0.5, 0.75], ["F", "8g", 0.1586, 0.2746, 0.9141], ["F", "8g", 0.1686, 0.7768, 0.3285]], "relaxed_in": "r²SCAN", "starting_structure": "a calculated one, made by putting other elements into a structure from the Materials Project or the Crystallography Open Database and relaxing it with the learned potential PET-OMat"}, "ground_state": {"method": "r²SCAN", "program": "dft", "energy_above_hull_meV_per_atom": 0, "magnetic_order": "none"}, "notes_on_the_results": {"notes": ["Without the coupling, neither edge is a threefold level that lies clear of the other bands, so no split-off energy is given.", "Spins at the valence edge: the band's two branches lie 41 meV apart. The edge is a valley away from the k-points at which time reversal makes them meet, so it has no linear coefficient. Of such points the band comes nearest to the edge at Γ, 2.6 meV lower, near which its branches part by 2αk, with α of 0.08 eV Å across [0 0 1] and next to nothing along it.", "Spins at the conduction edge: the band's two branches lie 7.8 meV apart. The edge is a valley away from the k-points at which time reversal makes them meet, so it has no linear coefficient."]}, "run_times": {"this_property": ["r²SCAN+SOC single point with band energies (12 atoms, 75 k-points, with a search for the band edges over many further k-points): 23 s on 16 vCPUs (Intel Xeon)."]}}